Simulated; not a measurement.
{"formula": "Sc3PdPt2In3", "space_group": "P-62m", "property": "relaxed structure and formation energy", "method": {"name": "r²SCAN", "program": "dft", "known_error": "On alloys and other crystals with few anions or none in our tests, it missed measured formation enthalpies by 0.05 eV per atom and volumes by 1.5% on average. Its competing phases and elements may have used one too. Put on one zero, their energies agreed within 0.13 meV per atom in nine of ten, but about one magnetic run in fifty ended in another state."}, "notes": ["A learned potential took the relaxation's first steps, and DFT finished it. No distortion of lower symmetry was looked for, except any that an order of spins or orbitals brings, so the crystal may be unstable against one.", "The values with spin–orbit coupling rest on a further run, with no atom moved. All the others leave it out.", "The hull is built from a list of measured and predicted phases of these elements, in the same method. Most of those were relaxed by a learned potential and then loosely by DFT, which in a few left the potential's cell as it was.", "In our tests the cohesive energies of 22 transition metals missed by 0.4 eV per atom on average, and a compound carries its elements' errors in proportion.", "The states at the Fermi level are averaged over about 0.1 eV.", "The formation energy is relative to hcp Sc (ferromagnetic in r²SCAN, unlike the real metal; the moments lower that metal by about 40 meV per Sc atom), fcc Pd (ferromagnetic in r²SCAN, unlike the real metal; the moments lower that metal by about 10 meV per Pd atom), fcc Pt and tetragonal In.", "Our list of phases has no other structure of this formula, so none was compared."], "values": {"formation_energy_eV_per_atom": -0.985, "energy_above_hull_meV_per_atom": 0, "cohesive_energy_eV_per_atom": 4.84, "band_gap_eV": 0.0, "states_at_fermi_level_per_eV_per_atom": 0.64, "unenhanced_sommerfeld_coefficient_mJ_per_K2_per_mol_of_atoms": 1.5, "density_g_per_cm3": 9.34, "volume_Å3_per_atom": 19.27, "magnetic_order": "none", "formation_energy_with_spin_orbit_eV_per_atom": -0.981, "band_gap_with_spin_orbit_eV": 0.0, "states_at_fermi_level_with_spin_orbit_per_eV_per_atom": 0.56, "dimensions_of_bonding": 3, "is_polar": false, "nearest_neighbours_Å": {"Pd–In": 2.69, "Pt–In": 2.8, "Sc–Pt": 2.89}, "neighbours": {"Sc": "4 Pt at 2.89 Å, 6 In (2 at 3.02 and 4 at 3.21 Å), 1 Pd at 3.07 Å and 2 Sc at 3.45 Å", "Pd": "6 In at 2.69 Å and 3 Sc at 3.07 Å", "Pt": "3 In at 2.80 Å, 6 Sc at 2.89 Å and 2 Pt at 3.45 Å", "In": "2 Pd at 2.69 Å, 2 Pt at 2.80 Å and 6 Sc (2 at 3.02 and 4 at 3.21 Å)"}, "shortest_distances_of_other_pairs_Å": {"Pd–Pd": 3.45, "In–In": 3.45}, "lowest_mixture_of_other_formulas": [{"formula": "Sc3Pt2In3", "space_group": "P-62m", "share_of_atoms": 0.444, "formation_energy_eV_per_atom": -0.958, "structure_is_from": "OQMD"}, {"formula": "ScPtIn", "space_group": "P-62m", "share_of_atoms": 0.333, "formation_energy_eV_per_atom": -1.027, "structure_is_from": "the Materials Project"}, {"formula": "ScPd2In", "space_group": "Fm-3m", "share_of_atoms": 0.222, "formation_energy_eV_per_atom": -0.882, "structure_is_from": "the Materials Project"}], "energy_above_that_mixture_meV_per_atom": -20}, "structure": {"cell": {"a": 7.616, "c": 3.453}, "sites": [["Sc", "3f", 0.403, 0, 0], ["Pd", "1a", 0, 0, 0], ["Pt", "2d", "1/3", "2/3", 0.5], ["In", "3g", 0.7285, 0, 0.5]], "relaxed_in": "r²SCAN", "before_relaxation": {"source": "a calculated one from the Open Quantum Materials Database", "space_group": "P-62m", "cell": {"a": 7.676, "c": 3.457}, "sites": [["Sc", "3f", 0.4007, 0, 0], ["Pd", "1a", 0, 0, 0], ["Pt", "2d", "1/3", "2/3", 0.5], ["In", "3g", 0.7269, 0, 0.5]]}}, "notes_on_the_results": {"notes": ["The relaxed crystal is itself among the listed phases, one from OQMD.", "No lower state came from starting with parallel or opposed spins."]}, "run_times": {"relaxation_and_ground_state": ["The learned potential PET-MAD, first guess at the structure, which DFT may not use (9 atoms): 17 s on 4 vCPUs (AMD EPYC).", "r²SCAN single point, 9 runs: from 14 s (9 atoms, 250 k-points, light settings) to 40 s (18 atoms, 5×5×5 k-mesh, spin-polarised, light settings) on 4 vCPUs (AMD EPYC), summing to 3.9 min.", "r²SCAN single point, 3 runs (18 atoms, spin-polarised, light settings): from 25 s (5×5×5 k-mesh) to 44 s (180 k-points) on 16 vCPUs (AMD EPYC), summing to 1.8 min.", "r²SCAN relaxation (9 atoms, 275 k-points, 7 steps): 36 s on 4 vCPUs (AMD EPYC).", "r²SCAN relaxation (9 atoms, 686 k-points, 5 steps): 16 s on 16 vCPUs (AMD EPYC).", "r²SCAN single point with band energies (9 atoms, 300 k-points, bands at 140 k-points): 15 s on 16 vCPUs (AMD EPYC).", "r²SCAN single point with density of states (9 atoms, 144 k-points, 1,152-point k-mesh for the density of states): 25 s on 4 vCPUs (AMD EPYC).", "r²SCAN+SOC single point with density of states (9 atoms, 144 k-points, 1,152-point k-mesh for the density of states): 33 s on 16 vCPUs (AMD EPYC).", "Together these used 67 vCPU-minutes."]}}